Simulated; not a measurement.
{"formula": "EuIn", "space_group": "P4/mmm", "property": "magnetic ground state among collinear orders", "method": {"name": "r²SCAN", "program": "dft", "known_error": "On compounds whose moments are Eu's in our tests, it told rightly whether a magnet has a net moment or is an antiferromagnet in 40 of 65, gave a net moment to 25 of the 51 antiferromagnets, and gave moments to all 6 that have no magnetic order. Its competing phases and elements may have used one too. Put on one zero, their energies agreed within 0.13 meV per atom in nine of ten, but about one magnetic run in fifty ended in another state."}, "notes": ["The moments are spins alone, and a site's is that within a sphere whose radius is about 0.4 of its atom's shortest bond.", "r²SCAN puts Eu's filled 4f levels too high, which narrows the gap of a compound of divalent Eu or closes it, and its volume can be 5% too small.", "r²SCAN can choose the wrong magnetic order in a metal."], "caution": "Some of these results are doubtful; see the notes after them.", "structure": {"cell": {"a": 3.967, "c": 3.884}, "sites": [["Eu", "1a", 0, 0, 0], ["In", "1d", 0.5, 0.5, 0.5]], "relaxed_in": "r²SCAN", "starting_structure": "a calculated one from the Materials Project"}, "values": {"magnetic_order": "antiferromagnetic", "kind_of_order_is_decided_in_this_method": true, "net_moment_μB_per_formula_unit": 0.0, "site_moments_μB": {"Eu": [6.91, -6.91]}, "list_of_orders": [{"order": "the ground state's order (spins opposed in 2/3 of the Eu–Eu pairs at 3.94 Å)", "energy_meV_per_magnetic_atom": -12.8}, {"order": "spins opposed in 1/3 of the Eu–Eu pairs at 3.94 Å", "energy_meV_per_magnetic_atom": -8.2}, {"order": "spins opposed in all of the Eu–Eu pairs at 3.94 Å", "energy_meV_per_magnetic_atom": -2.6}, {"order": "parallel spins", "energy_meV_per_magnetic_atom": 0}]}, "ground_state": {"method": "r²SCAN", "program": "dft", "energy_above_hull_meV_per_atom": 15}, "notes_on_the_results": {"notes": ["By their coarse meshes of k-points, the list's energies can be several meV off.", "The crystal's structure is within 0.1 Å of space group Pm-3m.", "The crystal lies 15 meV per atom above another structure of this formula, one built by analogy with a form of CaIn, in space group I4/mmm.", "Spins are parallel out to 3.88 Å, and opposed in all of the Eu–Eu pairs at 3.97 Å and in all at 5.55 Å. The spins form alternating (110) layers, 2.8 Å apart.", "This is the lowest state found from eight collinear starts. The list's distances and energies, per Eu, are from rougher runs with fewer k-points, on the structure relaxed from parallel spins. With the two compared states relaxed and with the full k-points, this state lies 15.6 meV per Eu below parallel spins.", "The starting and relaxed structures are both distorted forms of one more symmetric crystal, but about different axes of it. The given structure, and any values by direction, are those of one domain of that distortion. A mixture of domains, or warmth, could average the distortion out."]}}